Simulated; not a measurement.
{"formula": "ZnSe3O9", "space_group": "Cc", "property": "effective masses", "method": {"name": "r²SCAN without spin–orbit coupling or phonons, as the bare bands' conductivity masses, averaged over each edge's carriers at 300 K", "program": "The DFT code and BoltzTraP2 26.3.1", "known_error": "We have no test on bands as narrow as its holes', whose masses depend strongly on the functional, and whose real carriers often hop as small polarons, while in our tests the electrons' masses of 12 semiconductors were 8% off HSE06's."}, "notes": ["A carrier's mass is the harmonic mean over directions.", "The distance to the next band is the least at one k-point, among the states within 0.1 eV of the edge.", "Coordinates of k are in the reciprocal axes of the conventional cell.", "The remaining notes are on the crystal's structure and ground state.", "The gap in r²SCAN is typically 20 to 30% too narrow, by our tests."], "caution": "Some of these results are doubtful; see the notes after them.", "structure": {"cell": {"a": 11.8, "b": 7.427, "c": 11.169, "beta": 125.86}, "sites": [["Zn", "4a", 0, 0.131, 0], ["Se", "4a", 0.1112, 0.1431, 0.8035], ["Se", "4a", 0.2026, 0.5134, 0.192], ["Se", "4a", 0.3049, 0.1736, 0.5891], ["O", "4a", -0.0058, 0.2165, 0.8272], ["O", "4a", 0.0272, -0.0055, 0.6709], ["O", "4a", 0.0686, 0.3637, 0.656], ["O", "4a", 0.1666, 0.3058, 0.1427], ["O", "4a", 0.1628, 0.0482, 0.5028], ["O", "4a", 0.2377, 0.4025, 0.569], ["O", "4a", 0.3356, 0.5486, 0.3611], ["O", "4a", 0.414, 0.1352, 0.7611], ["O", "4a", 0.3571, 0.1894, 0.4832]], "relaxed_in": "r²SCAN", "starting_structure": "a calculated one from the Alexandria database"}, "values": {"electron_mass_mₑ": 1.8, "electron_masses_by_direction_mₑ": {"at 2° from [10−1]": 1.1, "at 6° from [101]": 2.6, "along b": 3.3}, "electron_density_of_states_mass_mₑ": 2.1, "effective_density_of_conduction_states_at_300_K_per_cm3": 7.6e+19, "conduction_bottom_at": "Γ", "distance_to_the_next_conduction_band_eV": 0.08, "hole_mass_mₑ": 11, "hole_masses_by_direction_mₑ": {"at 6° from a": 6.1, "along b": 14, "at 6° from the normal to the ab plane": 36}, "hole_density_of_states_mass_mₑ": 15, "effective_density_of_valence_states_at_300_K_per_cm3": 1.5e+21, "valence_top_at": "near k = (0.88, 0, −0.25)", "distance_to_the_next_valence_band_eV": 0.0}, "ground_state": {"method": "r²SCAN", "program": "dft", "energy_above_hull_meV_per_atom": 70, "magnetic_order": "none"}, "notes_on_the_results": {"notes": ["HSE06 puts the valence top at zone-boundary point k = (1, 0, −0.5), so the holes' masses may differ from these.", "The remaining notes are on the crystal's structure and ground state.", "The crystal's relaxation moved far from the starting structure."]}, "run_times": {"this_property": ["r²SCAN single point with band energies, 5 runs (26 atoms, 30 k-points): from 17 s (bands at 44 k-points) to 1.7 min (bands at 320 k-points) on 16 vCPUs (AMD EPYC), summing to 5.7 min.", "r²SCAN single point with band energies (26 atoms, 30 k-points, bands at 1 k-point): 23 s on 4 vCPUs (AMD EPYC).", "BoltzTraP2, band interpolation and Boltzmann transport (26 atoms, 9 bands, 452 irreducible k-points): 7 s on 4 vCPUs (Intel Xeon).", "Together these used 93 vCPU-minutes."]}}